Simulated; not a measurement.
{"formula": "MnWO4", "space_group": "P2/c", "property": "the electronic and static permittivities, Born charges and optical vibrations at Γ", "method": {"name": "the dielectric response, starting from the crystal as relaxed in r²SCAN", "program": "our DFT code", "run_in": "PBEsol+U", "as_run": ["Perturbation theory here doesn't take r²SCAN with spin, so the crystal was relaxed again in PBEsol+U, with a U of 3.9 eV on Mn and 6.2 eV on W. Its cell is then 1.9% larger, and its gap on the k-mesh is 2.69 eV."], "in_general": "Perturbation theory gives the electronic permittivity and Born charges, without dispersion corrections. Where it can't take the ground state's functional, the crystal is relaxed in another. Harmonic vibrations give the ions' part. Against measurements, r²SCAN's electronic permittivity was typically 5% off (HSE06's 2%), at worst 31% high or 66% low, and the top frequency 3%. Across 120 crystals, r²SCAN's static permittivity was typically 4% off below 20, and 21% above. Our DFT code gives the electrons' response and force constants. A repeat uses VASP. Our own scripts take slopes where VASP gives only forces or Berry phases, impose symmetry and sum rules, find the modes, and apply Gonze and Lee's formulas.", "caveats": ["In our tests on other crystals, without a U, PBEsol's electronic permittivity was typically 10% above measurement, and more at narrow gaps."]}, "notes": ["Our DFT code calculated the response to a field and the vibrations at Γ by perturbation theory in PBEsol+U, for the relaxed crystal, in its magnetic order."], "values": {"electronic_permittivity": 5.24, "static_permittivity": 16.2, "refractive_index": 2.289, "birefringence": 0.167, "lowest_optical_vibration_at_Γ_in_cm⁻¹": 91, "highest_vibration_at_Γ_without_the_longitudinal_shift_in_cm⁻¹": 861, "highest_vibration_at_Γ_with_the_longitudinal_shift_in_cm⁻¹": 869}, "structure": {"cell": {"a": 4.777, "b": 5.749, "c": 4.981, "beta": 91.04}, "sites": [["Mn", "2e", 0, 0.1802, 0.25], ["W", "2f", 0.5, 0.6802, 0.25], ["O", "4g", 0.2461, 0.1253, 0.6024], ["O", "4g", 0.287, 0.3954, 0.0589]], "relaxed_in": "r²SCAN", "starting_structure": "a measured one from the Crystallography Open Database"}, "notes_on_the_results": {"notes": ["Perturbation theory here doesn't take r²SCAN with spin, so the crystal was relaxed again in PBEsol+U, with a U of 3.9 eV on Mn and 6.2 eV on W. Its cell is then 1.9% larger, and its gap on the k-mesh is 2.69 eV. In our tests on other crystals, without a U, PBEsol's electronic permittivity was typically 10% above measurement, and more at narrow gaps.", "Electronic permittivity ε∞, with the ions held: 4.91 along b, and from 5.13 to 5.67 in the plane of a and c, with a mean of 5.24. Well below the gap and above the vibrations, the mean gives a refractive index of 2.289, and the birefringence is 0.167.", "Born charges in e, as means over directions: Mn +2.85 (principal values +2.62, +2.62 and +3.31), W +6.16 (principal values +5.20, +5.83 and +7.45), O1 −2.15 (principal values −4.02, −1.45 and −0.97), O2 −2.36 (principal values −3.78, −2.29 and −0.99).", "Static permittivity, with the ions free and the cell held: 13.5 along b, and from 15.2 to 19.9 in the plane of a and c, with a mean of 16.2. Of the 11.0 that the ions add to the mean, 2.73 comes from the vibration at 266 cm⁻¹ (kinetic energy 83% O), 1.33 from that at 190 cm⁻¹ (72% Mn and 18% O) and 1.20 from that at 170 cm⁻¹ (81% Mn and 14% W). The lowest vibration that adds 0.1 or more is at 145 cm⁻¹ (48% O and 43% Mn), and adds 0.86. The polar vibrations' mean frequency, weighted by what each adds and taken over inverse squares, is 236 cm⁻¹.", "Optical vibrations at Γ, without the longitudinal shift, run from 91 to 861 cm⁻¹, and number 33. The lowest one's kinetic energy is 81% W and 11% Mn, and the highest one's 96% O. With the field that a long polar wave brings, the highest frequency in any direction is 869 cm⁻¹."]}, "run_times": {"this_calculation": ["Our DFT code, PBEsol+U single point (24 atoms, 36 k-points, spin-polarised): 49 s on 4 vCPUs (Intel Xeon).", "Our DFT code, PBEsol+U single point (24 atoms, 144 k-points, spin-polarised): 20 s on 16 vCPUs (Intel Xeon).", "Our DFT code, PBEsol+U relaxation (24 atoms, 36 k-points, spin-polarised, 9 steps): 38 s on 16 vCPUs (Intel Xeon).", "Our DFT code, PBEsol+U single point with band energies, 3 runs (24 atoms, 144 k-points, spin-polarised): from 18 s (bands at 35 k-points) to 1.8 min (bands at 94 k-points) on 16 vCPUs, summing to 2.8 min.", "Our DFT code, PBEsol+U DFPT Γ-point phonons, permittivity and Born charges with their ground state (24 atoms, 75 k-points, 144-point k-mesh for the field's response in a reduced basis, spin-polarised): 39 min on 16 vCPUs (Intel Xeon).", "Together these used 11 vCPU-hours."]}}